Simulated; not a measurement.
{"formula": "BaLa5Zn6", "space_group": "Cmmm", "property": "electric field gradients and quadrupole couplings", "method": {"name": "r²SCAN", "program": "dft", "known_error": "In our tests on 74 crystals, none a known magnet or with a U, 83 quadrupole couplings lay typically 10% from the measured ones, but small ones can be far off, and in four salts with nearly degenerate d orbitals Fe's Mössbauer splittings were mostly 1.6 to 3 times too large."}, "notes": ["The gradients are for atoms at rest. Vzz is the tensor's principal value of largest size. A coupling is the size of eQVzz/h, for the isotope's tabulated quadrupole moment Q (Stone, IAEA, INDC(NDS)-0833, 2021). A site's number counts its element's sites in the structure's order.", "The gradients are those of the magnetic state, whose order, uneven filling of the orbitals or slight distortion can give a site a gradient or an asymmetry that the structure's symmetry forbids. Where it makes a site's atoms differ, the largest is given. An NQR line leaves out the hyperfine field of that order, which would split it."], "caution": "Some of these results are doubtful; see the notes after them.", "structure": {"cell": {"a": 5.364, "b": 16.167, "c": 7.578}, "sites": [["Ba", "2a", 0, 0, 0], ["La", "2d", 0, 0, 0.5], ["La", "4i", 0, 0.336, 0], ["La", "4j", 0, 0.3347, 0.5], ["Zn", "4l", 0, 0.5, 0.2703], ["Zn", "8n", 0, 0.1751, 0.2538]], "relaxed_in": "r²SCAN", "starting_structure": "a guess, made by putting other elements into a known structure and scaling its cell"}, "values": {"sites": {"Ba": {"Vzz_1e21_V_per_m2": 1.13, "asymmetry": 0.8, "isotope": "137Ba", "quadrupole_coupling_size_MHz": 6.46, "highest_NQR_line_MHz": 3.56}, "La1": {"Vzz_1e21_V_per_m2": 4.41, "asymmetry": 0.18, "Vzz_axis": "along c", "isotope": "139La", "quadrupole_coupling_size_MHz": 22.0, "highest_NQR_line_MHz": 4.69}, "La2": {"Vzz_1e21_V_per_m2": -1.66, "asymmetry": 0.34, "Vzz_axis": "along c", "isotope": "139La", "quadrupole_coupling_size_MHz": 8.26, "highest_NQR_line_MHz": 1.75}, "La3": {"Vzz_1e21_V_per_m2": 1.22, "asymmetry": 0.23, "Vzz_axis": "along c", "isotope": "139La", "quadrupole_coupling_size_MHz": 6.06, "highest_NQR_line_MHz": 1.29}, "Zn1": {"Vzz_1e21_V_per_m2": -0.97, "asymmetry": 0.71, "isotope": "67Zn", "quadrupole_coupling_size_MHz": 2.86, "highest_NQR_line_MHz": 0.792}, "Zn2": {"Vzz_1e21_V_per_m2": 1.38, "asymmetry": 0.24, "isotope": "67Zn", "quadrupole_coupling_size_MHz": 4.06, "highest_NQR_line_MHz": 1.21}}}, "ground_state": {"method": "r²SCAN", "program": "dft", "energy_above_hull_meV_per_atom": 41, "magnetic_order": "ferromagnetic", "kind_of_order_is_decided_in_this_method": false}, "notes_on_the_results": {"notes": ["At La2, a coarser mesh of k-points changes the gradient by 8%.", "At La3, a coarser mesh of k-points changes the gradient by 5%.", "At Ba, Zn1 and Zn2, a coarser mesh of k-points may change the gradient by up to a quarter, or by 0.04 × 10²¹ V/m² where it is small.", "The remaining notes are on the crystal's structure and ground state.", "The magnetic order is undecided, since the lowest states are too close to rank with confidence. DFT often gives a metal weak moments that the real one lacks, so this one's may not be real."]}, "run_times": {"this_property": ["r²SCAN single point with electric field gradients, 2 runs (12 atoms, spin-polarised): 86 s (270 k-points) and 3.0 min (560 k-points) on 16 vCPUs (AMD EPYC)."]}}